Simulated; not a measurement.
{"formula": "InTeS", "space_group": "P2_1/c", "property": "surface energy and band edges", "of": {"face": "(0 0 1)", "termination": "InTeS, with InTeS at 2.01 Å beneath it as cut"}, "method": {"name": "r²SCAN+rVV10 on a slab, with HSE06 for the band edges that are marked so", "program": "dft", "known_error": "In our tests on ten faces, ionisation energies were on average 0.4 eV off in HSE06 and 0.8 in r²SCAN, and up to 1.1 and 1.7 too low (MgO), and seven faces' affinities 0.3 and 0.4 eV off on average, and up to 0.9 and 1.2; the surface energy is untested."}, "notes": ["The cut breaks 5.0 In–S (2.53 Å) bonds per nm², for the two new faces together.", "The slab is bare and stoichiometric. A learned potential (PET-OMat) chose its cut and starting positions, from which r²SCAN+rVV10 relaxed it, with its middle held. A reconstruction may have been missed.", "The values leave out spin–orbit coupling."], "caution": "Some of these results are doubtful; see the notes after them.", "structure": {"cell": {"a": 7.084, "b": 5.665, "c": 8.256, "beta": 90.53}, "sites": [["In", "4e", 0.1486, 0.1935, 0.3741], ["Te", "4e", 0.4785, 0.684, 0.6165], ["S", "4e", 0.0533, 0.7498, 0.8772]], "relaxed_in": "r²SCAN+rVV10", "starting_structure": "a calculated one from the Alexandria database", "slab": {"atoms": 36, "thickness_A": 24.8, "surface_cell": {"a": 5.66, "b": 7.08, "gamma": 90.0}}}, "values": {"surface_energy_J_per_m2": 0.41, "ionisation_energy_eV": 5.32, "electron_affinity_eV": 5.21, "ionisation_energy_hse06_eV": 5.48, "electron_affinity_hse06_eV": 4.99, "gap_at_face_eV": 0.11, "tensile_surface_stress_averaged_over_directions_N_per_m": 0.7, "outer_atoms_move_out_from_slab_middle_A": {"Te": 0.39, "S": 0.3, "In": -0.48}}, "ground_state": {"method": "r²SCAN+rVV10", "program": "dft", "energy_above_hull_meV_per_atom": 58, "magnetic_order": "none"}, "notes_on_the_results": {"notes": ["Relaxing moves In atoms by up to 1.1 Å, so the values are of a face that has rearranged, and may no longer end as it was cut.", "The remaining notes are on the crystal's structure and ground state.", "In r²SCAN+rVV10, a gap as narrow as this crystal's is often half the real one, or less."]}, "run_times": {"this_property": ["The learned potential PET-OMat, first guess at the structure, which DFT may not use (12 atoms): 9 s on 4 vCPUs (AMD EPYC).", "The learned potential PET-OMat, screening and relaxations of candidate slabs, 3 runs (at most 128 atoms): from 56 s (1 face) to 5.5 min (12 faces) on 16 vCPUs (AMD EPYC), summing to 7.7 min.", "r²SCAN+rVV10 relaxation in a fixed cell, 2 runs (cell with vacuum, 7 steps): 76 s (72 atoms, 6 k-points) and 2.8 min (48 atoms, 8 k-points) on 16 vCPUs.", "r²SCAN+rVV10 single point, 2 runs (8 k-points, cell with vacuum): 41 s (48 atoms) and 67 s (72 atoms) on 16 vCPUs (AMD EPYC).", "r²SCAN+rVV10 single point, 2 runs (24 atoms): 22 s (48 k-points) and 65 s (64 k-points) on 4 vCPUs.", "r²SCAN+rVV10 relaxation in a fixed cell, 4 runs (cell with vacuum): from 49 s (36 atoms, 16 k-points, 6 steps) to 6.5 min (72 atoms, 8 k-points, 12 steps) on 16 vCPUs, summing to 13 min.", "r²SCAN+rVV10 relaxation in a fixed cell, 2 runs (24 atoms, cell with vacuum): 67 s (16 k-points, 6 steps) and 4.0 min (12 k-points, 8 steps) on 4 vCPUs.", "r²SCAN+rVV10 single point (120 atoms, 8 k-points, cell with vacuum): 7 s on one H100 GPU.", "r²SCAN+rVV10 single point, 5 runs (cell with vacuum): from 20 s (48 atoms, 3 k-points) to 99 s (72 atoms, 8 k-points) on 16 vCPUs (Intel Xeon), summing to 4.2 min.", "r²SCAN+rVV10 single point, 6 runs: from 14 s (12 atoms, 96 k-points) to 55 s (24 atoms, 20 k-points, cell with vacuum) on 4 vCPUs, summing to 3.8 min.", "r²SCAN+rVV10 single point with band energies, 4 runs (cell with vacuum): from 69 s (36 atoms, 20 k-points, bands at 22 k-points) to 6.3 min (120 atoms, 8 k-points, bands at 14 k-points) on 16 vCPUs (Intel Xeon), summing to 14 min.", "r²SCAN+rVV10 single point with band energies, 2 runs (12 atoms, bands at 1 k-point): 10 s (60 k-points) and 23 s (54 k-points) on 4 vCPUs (Intel Xeon).", "HSE06 single point with band energies (12 atoms, 54 k-points, bands at 3 k-points): 43 s on 16 vCPUs (Intel Xeon).", "HSE06 single point, 4 runs (cell with vacuum): from 1.7 min (24 atoms, 9 k-points) to 5.1 min (48 atoms, 3 k-points) on 16 vCPUs (Intel Xeon), summing to 14 min.", "Together these used 17 vCPU-hours and 7 s of an H100.", "These runs were for 4 cuts of its faces together."]}}